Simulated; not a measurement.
{"formula": "Ba2SrWO6", "space_group": "P2_1/c", "property": "electric field gradients and quadrupole couplings", "method": {"name": "r²SCAN", "program": "dft", "known_error": "In our tests on 74 crystals, 83 quadrupole couplings of various elements lay typically 10% from the measured ones, and within 25% four times in five, though small ones can be far off."}, "notes": ["The gradients are for atoms at rest. Vzz is the tensor's principal value of largest size. A coupling is the size of eQVzz/h, for the isotope's tabulated quadrupole moment Q (Stone, IAEA, INDC(NDS)-0833, 2021). A site's number counts its element's sites in the structure's order.", "Spin–orbit coupling is left out, which can move the gradients at and beside W. In our tests it moved some heavy elements' by next to nothing, and Bi's in Bi₂Se₃ by over half.", "We haven't compared a gradient at W with measurement, so the known error doesn't cover it.", "The remaining notes are on the crystal's structure and ground state.", "In a wide-gap oxide of Ti, V, Nb, Ta, Mo or W, the gap in r²SCAN is typically 0 to 15% below the measured edge of absorption, by our tests."], "caution": "Some of these results are doubtful; see the notes after them.", "structure": {"cell": {"a": 6.112, "b": 6.056, "c": 10.466, "beta": 125.07}, "sites": [["Ba", "4e", 0.257, 0.0169, 0.7512], ["Sr", "2a", 0, 0, 0], ["W", "2d", 0.5, 0, 0.5], ["O", "4e", 0.2113, 0.0111, 0.2811], ["O", "4e", 0.2994, 0.7039, 0.0368], ["O", "4e", 0.3415, 0.2433, 0.5393]], "relaxed_in": "r²SCAN", "starting_structure": "a calculated one from the Alexandria database"}, "values": {"sites": {"Ba": {"Vzz_1e21_V_per_m2": -6.53, "asymmetry": 0.31, "isotope": "137Ba", "quadrupole_coupling_size_MHz": 37.2, "highest_NQR_line_MHz": 18.9}, "Sr": {"Vzz_1e21_V_per_m2": -1.9, "asymmetry": 0.71, "isotope": "87Sr", "quadrupole_coupling_size_MHz": 14.0, "highest_NQR_line_MHz": 2.24}, "W": {"Vzz_1e21_V_per_m2": 2.0, "asymmetry": 0.89}, "O1": {"Vzz_1e21_V_per_m2": -0.8, "asymmetry": 0.43, "Vzz_axis": "at 67° to its shortest bond (to W)", "isotope": "17O", "quadrupole_coupling_size_MHz": 0.494, "highest_NQR_line_MHz": 0.143}, "O2": {"Vzz_1e21_V_per_m2": -0.63, "asymmetry": 0.65, "Vzz_axis": "at 47° to its shortest bond (to W)", "isotope": "17O", "quadrupole_coupling_size_MHz": 0.387, "highest_NQR_line_MHz": 0.109}, "O3": {"Vzz_1e21_V_per_m2": -0.65, "asymmetry": 0.71, "Vzz_axis": "at 66° to its shortest bond (to W)", "isotope": "17O", "quadrupole_coupling_size_MHz": 0.402, "highest_NQR_line_MHz": 0.112}}}, "ground_state": {"method": "r²SCAN", "program": "dft", "energy_above_hull_meV_per_atom": 0, "magnetic_order": "none"}, "notes_on_the_results": {"notes": ["By Löwdin's projections, O1's p orbital along the axis of Vzz holds 1.66 electrons, and the two across it 1.65 each on average; O2's p orbital along the axis of Vzz holds 1.66 electrons, and the two across it 1.65 each on average; O3's p orbital along the axis of Vzz holds 1.66 electrons, and the two across it 1.65 each on average. These counts move charge from anions to cations, so they compare only between sites with like neighbours, and to about 0.03 electron. In our tests an imbalance of under 0.2 electron followed the gradient poorly.", "Where the asymmetry is near 1, Vzz's sign and axis say little."]}, "run_times": {"this_property": ["r²SCAN single point with electric field gradients (20 atoms, 108 k-points): 6 s on 16 vCPUs (AMD EPYC).", "r²SCAN single point (20 atoms, 108 k-points): 10 s on 16 vCPUs (AMD EPYC).", "Together these used 4.3 vCPU-minutes."]}}